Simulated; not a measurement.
{"series": "CF2*, on the clean faces of conductors", "what_changes": "the face", "about": "These values are gathered from the members' own records, and the series may have further members that aren't given here. A pair of members is compared in the methods that have both. The methods disagree on it if two put it in opposite orders, each by more than any stated margin, and it's otherwise too close to tell if one is within that margin. Signs are counted likewise. A percentage is null where the mean size is within the margin. Agreement between methods doesn't show that they're right.", "quantities": [{"quantity": "the energy of 2 HF(g) + CH4(g) → CF2* + 3 H2(g), in eV", "methods_and_checks": ["Plane-wave PAW DFT. rev-vdW-DF2 made the structures and vibrations, from starts that learned potentials proposed, and r²SCAN+rVV10, optB88-vdW and RPBE are single points on those structures. optB88-vdW is close kin to rev-vdW-DF2, so their agreement shows little, and RPBE has no dispersion, so it binds large fragments too weakly. A star marks what is adsorbed. Each fragment is alone in its cell on a clean face, where a film that grows is crowded and rough. Energies are electronic, with no zero-point energy unless they say so. Against 9 binding energies of H, O and small molecules on Ru, Rh and Ir, derived from measurements, the mean absolute error was 0.33 eV (29% of the mean size) in rev-vdW-DF2, 0.49 (43%) in r²SCAN+rVV10, 0.33 (29%) in optB88-vdW and 0.29 (25%) in RPBE. In rev-vdW-DF2, all of them were too strong. RPBE's error is mostly that of NH₃ and two alkanes, which it binds too weakly or not at all. In rev-vdW-DF2, 7 differences between them of over 0.2 eV (0.61 on average) were 25% off, and 100% had the right sign. So rev-vdW-DF2 missed our pass mark (0.2 eV and 25%, with differences under 50% off and 85% right in sign). Trends between faces are barely tested. No measured case had a halogen, a precursor or a large ligand, or was on Mo or a compound."], "members": [{"member": "Co(0001)", "rev-vdW-DF2": 2.28, "r²SCAN+rVV10": 2.52, "optB88-vdW": 2.21, "RPBE": 3.07}, {"member": "Cu(111)", "rev-vdW-DF2": 3.19, "r²SCAN+rVV10": 3.23, "optB88-vdW": 3.12, "RPBE": 3.87}, {"member": "Ir(100)", "rev-vdW-DF2": 1.54, "r²SCAN+rVV10": 1.52, "optB88-vdW": 1.5, "RPBE": 2.28}, {"member": "Ir(111)", "rev-vdW-DF2": 1.85, "r²SCAN+rVV10": 1.84, "optB88-vdW": 1.81, "RPBE": 2.62}, {"member": "Ir(211)", "rev-vdW-DF2": 1.32, "r²SCAN+rVV10": 1.31, "optB88-vdW": 1.28, "RPBE": 1.96}, {"member": "Mo(110)", "note": "In DFT 4 of its 5 starts didn't stay whole, and the lowest of those became CF* + F*, so this minimum may be a high and short-lived one, whose energy is no guide to how strongly the face binds it.", "rev-vdW-DF2": 2.14, "r²SCAN+rVV10": 2.2, "optB88-vdW": 2.07, "RPBE": 2.95}, {"member": "Pt(111)", "rev-vdW-DF2": 1.89, "r²SCAN+rVV10": 1.82, "optB88-vdW": 1.86, "RPBE": 2.65}, {"member": "Rh(100)", "rev-vdW-DF2": 1.66, "r²SCAN+rVV10": 1.63, "optB88-vdW": 1.6, "RPBE": 2.39}, {"member": "Rh(111)", "rev-vdW-DF2": 1.88, "r²SCAN+rVV10": 1.87, "optB88-vdW": 1.83, "RPBE": 2.63}, {"member": "Rh(211)", "rev-vdW-DF2": 1.57, "r²SCAN+rVV10": 1.59, "optB88-vdW": 1.51, "RPBE": 2.2}, {"member": "Ru(0001)", "rev-vdW-DF2": 1.95, "r²SCAN+rVV10": 1.98, "optB88-vdW": 1.91, "RPBE": 2.74}, {"member": "W(110)", "note": "In DFT 4 of its 5 starts didn't stay whole, and the lowest of those became CF* + F*, so this minimum may be a high and short-lived one, whose energy is no guide to how strongly the face binds it.", "rev-vdW-DF2": 2.12, "r²SCAN+rVV10": 2.1, "optB88-vdW": 2.08, "RPBE": 2.91}], "agreement": {"margin": 0.05, "all methods but RPBE": {"on_each_member's_sign": {"agree": 12, "disagree": 0}, "on_each_pair's_order": {"agree": 59, "disagree": 0, "too_close_to_tell": 7}}, "all methods": {"on_each_member's_sign": {"agree": 12, "disagree": 0}, "on_each_pair's_order": {"agree": 59, "disagree": 1, "too_close_to_tell": 6}}, "r²SCAN+rVV10 against rev-vdW-DF2": {"on_each_member's_sign": {"agree": 12, "disagree": 0}, "on_each_pair's_order": {"agree": 60, "disagree": 0, "too_close_to_tell": 6}, "mean_difference": 0.0183, "mean_absolute_difference_as_percent_of_the_mean_size": 2.4, "mean_absolute_difference_in_changes_between_members_as_percent_of_their_mean_size": 14.7}, "optB88-vdW against rev-vdW-DF2": {"on_each_member's_sign": {"agree": 12, "disagree": 0}, "on_each_pair's_order": {"agree": 60, "disagree": 0, "too_close_to_tell": 6}, "mean_difference": -0.0508, "mean_absolute_difference_as_percent_of_the_mean_size": 2.6, "mean_absolute_difference_in_changes_between_members_as_percent_of_their_mean_size": 3.2}, "RPBE against rev-vdW-DF2": {"on_each_member's_sign": {"agree": 12, "disagree": 0}, "on_each_pair's_order": {"agree": 61, "disagree": 0, "too_close_to_tell": 5}, "mean_difference": 0.74, "mean_absolute_difference_as_percent_of_the_mean_size": 38.0, "mean_absolute_difference_in_changes_between_members_as_percent_of_their_mean_size": 13.3}}}]}